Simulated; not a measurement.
{"formula": "Y3Ru2Au", "space_group": "P4/mmm", "property": "orbital make-up of the electronic states", "method": {"name": "r²SCAN, with Löwdin's projections of the states", "program": "our DFT code", "known_error": "In our tests on 61 crystals, our DFT code and VASP agreed within 0.05 eV on a centre and 1 point on a share nine times in ten, but another choice of orbitals often changes a share by 10 to 60% of itself, and typically moves a centre by 0.1 eV, or by 0.3 for an early metal's d and 0.7 for a metal's p."}, "notes": ["Our DFT code projects the states on free atoms' orbitals, made orthogonal by Löwdin's method, and our own script averages over energy, so counts and shares are approximate.", "A shell's centre is the mean energy of the middle 80% of its filled states, over all its element's atoms, and its marks are the means around their 10% and 90% points. Its count includes its share of the bonds, so a formally empty shell has one too.", "Energies are from the Fermi level, and states are counted down to −12 eV, or −17 for Y 4d. A shell may have gaps between its marks, so its centre is a mean and needn't be a level. Weight in a distant band can pull a mark far out, and the centre too.", "Densities of states are of both spins, and are converged to about 5%, except beside narrow peaks and in dips. Those at the Fermi level are averaged over about 0.1 eV, so beside a steep edge they take in its tail.", "The rest of the states lies in shells that aren't named, such as most elements' outer s, or in no orbital, as between the atoms. Most metals' empty p shells aren't projected on, so their neighbours' counts and shares take in part of that weight.", "The d shell of Y is wide enough to take in part of the neighbours' states, so its weight in the filled states and at the Fermi level can be too high.", "These states are calculated without spin–orbit coupling, which would split Au 5d."], "structure": {"cell": {"a": 3.435, "c": 10.524}, "sites": [["Y", "1a", 0, 0, 0], ["Y", "2g", 0, 0, 0.3171], ["Ru", "2h", 0.5, 0.5, 0.1649], ["Au", "1d", 0.5, 0.5, 0.5]], "relaxed_in": "r²SCAN", "starting_structure": "a calculated one from the Alexandria database"}, "values": {"filled_shells": {"Y 4d": {"electrons_per_atom": 2.1, "centre_eV": -2.05, "lower_mark_eV": -4.5, "upper_mark_eV": -0.6}, "Ru 4d": {"electrons_per_atom": 7.5, "centre_eV": -1.66, "lower_mark_eV": -2.7, "upper_mark_eV": -0.8}, "Au 5d": {"electrons_per_atom": 9.6, "centre_eV": -5.11, "lower_mark_eV": -5.6, "upper_mark_eV": -4.2}}, "states_at_the_fermi_level_per_eV_per_atom": 0.49, "mean_states_per_eV_per_atom_in_ranges_from_the_fermi_level": {"−1.5 to 0 eV": 1.07, "−0.3 to 0 eV": 0.45, "0 to 0.3 eV": 0.45, "0 to 1.5 eV": 0.53}, "shares_at_the_fermi_level_percent": {"Y 4d": 40, "Ru 4d": 33, "Au 5d": 3, "the rest": 24}, "states_at_the_fermi_level_per_eV_per_atom_of_its_element": {"Y 4d": 0.4, "Ru 4d": 0.49, "Au 5d": 0.083}}, "ground_state": {"method": "r²SCAN", "program": "our DFT code", "energy_above_hull_meV_per_atom": 0, "magnetic_order": "none"}, "notes_on_the_results": {"notes": ["Within 1.5 eV of the Fermi level the density of states, per eV and atom and averaged over about 0.1 eV, is highest (1.80) at −1.25 eV. It stays above half of that from −2.83 to −0.63 eV, which reaches beyond those 1.5 eV. Within 1.5 eV of the Fermi level it is lowest (0.37) at −0.35 eV."]}, "run_times": {"this_property": ["Our DFT code, r²SCAN single point with density of states (6 atoms, 400 k-points, 2,527-point k-mesh for the density of states): 35 s on 4 vCPUs (AMD EPYC)."]}}